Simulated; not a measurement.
{"formula": "La2Cu4AgGe3", "space_group": "P-4m2", "property": "plasma frequency and Fermi velocity", "method": {"name": "r²SCAN", "program": "The DFT code and BoltzTraP2 26.3.1", "known_error": "In our tests on 28 metals, its plasma frequencies missed the measured ones by 13% in the median and were mostly too high, most of all in the magnets Fe and FeSn, at 1.7 and 2.6 times the measured."}, "notes": ["BoltzTraP2 interpolated the bands from 288 irreducible k-points. The sums over the Fermi surface are at 300 K, without spin–orbit coupling. The plasma frequency is Drude's, unscreened. All electrons are taken to have one mean free path λ, which isn't calculated. Correlations that make electrons heavier are left out."], "values": {"plasma_frequency_eV": 4.11, "rms_fermi_velocity_1e5_m_per_s": 6.03, "resistivity_times_mean_free_path_1e-16_ohm_m2": 19.1, "lowest_plasma_frequency_eV": 3.18, "highest_plasma_frequency_eV": 4.5, "resistivity_times_mean_free_path_along_best_axis_1e-16_ohm_m2": 16.5, "resistivity_times_mean_free_path_along_worst_axis_1e-16_ohm_m2": 27.9}, "structure": {"cell": {"a": 4.297, "c": 9.958}, "sites": [["La", "2g", 0, 0.5, 0.2401], ["Cu", "1a", 0, 0, 0], ["Cu", "1b", 0.5, 0.5, 0], ["Cu", "2g", 0, 0.5, 0.6315], ["Ag", "1c", 0.5, 0.5, 0.5], ["Ge", "1d", 0, 0, 0.5], ["Ge", "2g", 0, 0.5, 0.872]], "relaxed_in": "r²SCAN", "starting_structure": "a calculated one from the Alexandria database"}, "ground_state": {"method": "r²SCAN", "program": "dft", "energy_above_hull_meV_per_atom": 40, "magnetic_order": "none"}, "notes_on_the_results": {"notes": ["The plasma frequency is 4.50 eV in the ab plane and 3.18 along c, with a root mean square of 4.11. On their own k-mesh, these sums have 0.33 states per eV and atom at the Fermi level.", "The resistivity times λ is 16.5 × 10⁻¹⁶ Ω m² in the ab plane and 27.9 along c, with a harmonic mean of 19.1."]}, "run_times": {"this_property": ["r²SCAN single point with band energies (10 atoms, 256 k-points, bands at 50 k-points): 21 s on 4 vCPUs (AMD EPYC).", "r²SCAN single point with band energies, 4 runs (10 atoms, 256 k-points): from 13 s (bands at 126 k-points) to 33 s (bands at 320 k-points) on 16 vCPUs (AMD EPYC), summing to 99 s.", "BoltzTraP2, band interpolation and Boltzmann transport, 3 runs (10 atoms, 5 bands): from 5 s (50 irreducible k-points) to 6 s (288 irreducible k-points) on 4 vCPUs (AMD EPYC), summing to 17 s.", "Together these used 29 vCPU-minutes."]}}